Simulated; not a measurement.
{"material": "amorphous SiO₂/largely crystalline HfO₂ with an oxide layer of 50% B and 50% Sc, at 10.9×10¹⁴ cations/cm²", "family": "thinner and thicker dipole layers between amorphous silica and largely crystalline hafnia", "design": {"dopant": "Sc", "codopant": "B", "share": 50, "cations": 12}, "added_cations_1e14_per_cm2": {"B": 5.44, "Sc": 5.44}, "method": "Learned potentials made this structure. NEP89 quenched the two films, and PET-MAD relaxed them, and then, with every mass set to 25 u, melted the middle of the stack at 5000 K, held it at 3200 K for 4.5 ps, cooled it to 1400 K in 9 ps and then to 100 K, and relaxed it. r²SCAN at 500 eV (PAW, Γ point, dipole correction) then relaxed it for up to 12 steps, towards 0.12 eV/Å. Atoms tagged 0 stayed where the potentials put them, and those tagged 2 moved as one body. The undoped stacks' and crystalline oxides' values were calculated beforehand in the DFT code, with the same PAW files. A threshold shift is the vacuum step of a blank, which is the same stack with a layer of HfO₂, less this stack's. The blank's layer has as many cations as this one. What HSE06 adds to the blank is taken from a blank with eight. No cell was tested for whether bonds still join the silica to the hafnia.", "check_against_measurements": "At this dose the method failed its check. With La, Al and Y, mean shifts from the blank were 0.37 V off, where predicting no shift gives 0.29, though the three came out in the measured order. From the stack with no layer, which wasn't the check's zero, they were 0.20 V off. The measured values were interpolated or scaled from other doses, and the other elements and quantities are unchecked at this one. No measured shift was compared for B. Measured with Sc alone, in other stacks: −0.05 V for a whole film of its oxide, with fixed charge taken out (Adachi et al., ECS Transactions 11(4), 157, 2007).", "limits": "There is no silicon channel, gate metal or fixed charge, and the layer was put at the interface by hand. The potentials have no explicit long-range electrostatics. PET-MAD's energies favour large dipoles more than r²SCAN's do, so it probably exaggerates differences between layers. The slab's free faces can set its gap. The melt's height is fixed by an assumed volume for each oxide, which the added thickness mostly repeats.", "note": "This is one small glass. Its step scatters from glass to glass by 0.6 to 1.2 V, depending on the layer, so only the mean of many is a prediction. A state's shares are as the DFT code divides it among the atoms, and another division would give other shares.", "zero_of_the_shifts": "The blank only adds HfO₂ to HfO₂, which should shift nothing, yet its vacuum step lies 0.41 ± 0.05 V from that of the stack with no layer, for an unknown cause. So the zero of these shifts is unsure by about that much, and those from the blank were mostly more negative than the measured ones. This layer's mean shift is negative from the blank and positive from the stack with no layer, so the calculation doesn't show which way it moves a threshold.", "threshold_shift_of_all_cells_V": {"mean": -0.246, "standard_error": 0.081, "cells": 127, "mean_from_the_stack_with_no_layer": 0.161}, "r2SCAN": {"vacuum_step_hafnia_less_silica_eV": -2.089, "slab_gap_eV": 4.14, "highest_filled_state_shares": {"Si": 0.0, "O": 0.94, "Hf": 0.01, "Sc": 0.02, "B": 0.03}, "lowest_empty_state_shares": {"Si": 0.0, "O": 0.4, "Hf": 0.59, "Sc": 0.0, "B": 0.0}, "threshold_shift_V": 0.565, "largest_force_left_eV_per_angstrom": 0.081, "dopants": {"B": {"effective_coordination_number": 2.75, "oxygen_bond_angstrom": 1.355, "share_of_its_oxygens_on_Si": 0.25, "share_of_its_oxygens_on_Hf": 0.25}, "Sc": {"effective_coordination_number": 4.54, "oxygen_bond_angstrom": 2.048, "share_of_its_oxygens_on_Si": 0.19, "share_of_its_oxygens_on_Hf": 0.43}}, "Si_O_Si_bridges": 44, "oxygens_on_one_Si": 8, "O_O_bonds": 0}, "structure_from_the_learned_potentials": {"cell_angstrom": [10.5, 10.5, 30.0], "elements": "Si O O O O O O O O O Si Si O Si O O O O O Si O O Si Si Si O O Si O O O O O Si Si Si Si O O O Si O Si O O Si O Si O O O O O O O Si Si O O Si O Si Si O O Si O O O O O Si Hf Hf O Hf Hf O O O Hf O Hf O O O O O O O O O O O Hf Hf O O O O O O O O O O O Hf O O O Hf O Hf Hf O Hf O O Hf O Hf Hf O O Hf O O Hf O O Hf Hf O Hf O O O Hf O Hf O O Hf Sc O Sc O O O O O O Sc B B O O O B B Sc O B O O B O Sc O Sc O O O", "tags": "010010000000111110100001100110100011110101010110101010110010011000011110111212122212222222211122112221121221121212111212122211122111212111121221111111111111111111111111111111", "positions_angstrom": [[1.001, 0.464, 6.41], [0.6, 9.356, 10.361], [0.733, 9.462, 5.783], [10.414, 1.648, 6.069], [1.848, 9.844, 12.648], [9.079, 9.995, 8.747], [3.467, 5.588, 7.622], [7.79, 6.24, 5.422], [2.524, 7.428, 5.797], [0.857, 7.606, 7.735], [3.625, 1.691, 6.874], [9.263, 5.832, 6.005], [5.318, 5.117, 14.353], [2.84, 10.236, 13.846], [5.357, 2.874, 12.585], [7.337, 4.418, 12.866], [5.204, 7.71, 15.558], [1.061, 4.887, 7.972], [6.28, 2.935, 15.027], [0.24, 6.236, 8.365], [2.949, 3.075, 7.36], [9.174, 3.035, 8.102], [0.988, 7.881, 6.133], [8.45, 4.551, 11.709], [2.719, 4.456, 11.401], [4.939, 6.402, 5.474], [7.831, 2.153, 6.044], [9.076, 1.838, 11.194], [0.096, 6.444, 9.924], [4.55, 7.909, 7.554], [4.589, 1.44, 10.588], [6.599, 3.22, 8.102], [0.977, 0.293, 8.016], [2.572, 4.368, 8.235], [6.057, 3.824, 13.668], [0.031, 10.475, 9.322], [0.261, 6.181, 11.5], [7.275, 9.049, 10.607], [10.41, 6.859, 5.412], [5.49, 7.902, 12.349], [3.802, 6.824, 6.589], [7.871, 2.132, 10.157], [9.294, 2.764, 6.478], [7.964, 4.644, 10.122], [5.089, 1.95, 6.206], [5.774, 8.376, 10.86], [2.895, 4.274, 9.793], [7.906, 3.385, 9.079], [8.553, 0.94, 12.443], [3.947, 0.714, 8.107], [3.793, 0.87, 13.208], [9.305, 6.053, 7.629], [10.319, 1.24, 10.338], [6.349, 5.993, 7.584], [3.705, 5.525, 12.072], [4.135, 1.968, 12.059], [7.565, 9.588, 9.078], [6.233, 4.165, 5.647], [4.208, 5.97, 16.993], [6.339, 5.727, 5.977], [6.504, 0.295, 8.852], [4.933, 0.374, 9.394], [0.62, 9.078, 11.966], [2.498, 0.951, 5.962], [7.126, 8.416, 8.059], [6.422, 2.822, 6.515], [9.533, 4.225, 5.752], [9.291, 5.874, 12.093], [5.686, 7.09, 9.858], [2.85, 2.941, 11.968], [4.709, 9.449, 10.176], [5.906, 7.376, 8.289], [1.93, 2.765, 20.438], [8.942, 2.71, 20.515], [9.073, 9.286, 18.804], [8.894, 7.032, 24.159], [5.431, 8.023, 20.505], [1.89, 8.287, 22.575], [0.16, 6.877, 20.553], [1.893, 0.312, 22.769], [3.642, 9.699, 23.058], [5.392, 8.287, 22.577], [7.038, 5.435, 19.207], [0.146, 5.883, 24.582], [3.642, 3.076, 24.53], [8.893, 5.56, 22.773], [0.143, 8.322, 24.531], [5.391, 3.036, 22.573], [7.138, 3.075, 24.529], [7.142, 8.325, 24.534], [3.644, 0.636, 24.583], [0.735, 8.694, 15.892], [2.005, 1.369, 18.92], [0.875, 7.498, 12.185], [3.643, 4.448, 23.058], [0.143, 9.697, 23.061], [0.321, 0.173, 16.981], [8.599, 10.485, 14.619], [0.143, 3.074, 24.528], [7.142, 0.635, 24.588], [1.893, 3.037, 22.573], [3.706, 4.182, 20.884], [0.156, 1.611, 20.624], [3.643, 5.885, 24.586], [5.419, 6.58, 19.089], [8.892, 8.287, 22.577], [5.394, 0.311, 22.769], [0.286, 0.155, 19.124], [1.955, 4.166, 18.991], [5.392, 5.562, 22.77], [0.064, 4.157, 20.846], [7.142, 9.698, 23.063], [1.933, 9.392, 18.989], [1.894, 7.032, 24.157], [5.392, 2.752, 20.384], [3.688, 1.63, 20.758], [7.024, 0.107, 19.088], [8.892, 0.311, 22.774], [5.352, 9.359, 19.007], [5.393, 1.783, 24.157], [5.256, 4.05, 18.769], [8.892, 1.783, 24.158], [5.392, 7.033, 24.159], [7.141, 5.886, 24.583], [3.594, 6.902, 20.698], [3.654, 0.165, 19.33], [7.212, 9.422, 20.835], [0.143, 0.635, 24.584], [1.894, 1.784, 24.156], [1.926, 6.672, 18.77], [0.144, 9.423, 20.888], [1.886, 8.034, 20.462], [7.141, 4.448, 23.058], [3.636, 9.43, 20.946], [0.144, 4.448, 23.058], [7.407, 10.427, 17.125], [7.163, 4.144, 20.803], [7.224, 6.914, 20.699], [8.928, 8.015, 20.407], [1.895, 5.562, 22.767], [0.266, 5.398, 19.1], [3.639, 8.326, 24.528], [8.892, 3.037, 22.575], [3.655, 5.478, 19.223], [8.794, 5.947, 16.646], [0.253, 5.676, 17.049], [5.39, 4.328, 16.429], [7.024, 5.179, 17.156], [9.029, 3.73, 18.646], [8.844, 6.388, 18.799], [5.598, 10.145, 15.164], [3.346, 3.718, 15.826], [5.331, 1.333, 18.83], [7.066, 1.045, 15.536], [2.867, 4.787, 15.375], [8.986, 10.451, 13.303], [2.012, 0.15, 15.207], [7.17, 1.636, 20.542], [8.542, 7.65, 16.014], [4.308, 7.301, 16.569], [8.781, 2.546, 17.854], [4.378, 6.721, 13.437], [9.792, 9.465, 12.807], [4.922, 9.029, 15.044], [3.748, 8.911, 14.231], [8.324, 2.477, 16.639], [1.094, 10.024, 16.033], [8.954, 1.429, 18.733], [1.689, 7.118, 16.633], [9.46, 3.278, 11.818], [9.057, 9.388, 16.502], [3.367, 8.165, 16.964], [2.431, 5.92, 14.946], [1.208, 4.92, 11.735]]}, "structure_after_r2SCAN": {"cell_angstrom": [10.5, 10.5, 30.0], "elements": "Si O O O O O O O O O Si Si O Si O O O O O Si O O Si Si Si O O Si O O O O O Si Si Si Si O O O Si O Si O O Si O Si O O O O O O O Si Si O O Si O Si Si O O Si O O O O O Si Hf Hf O Hf Hf O O O Hf O Hf O O O O O O O O O O O Hf Hf O O O O O O O O O O O Hf O O O Hf O Hf Hf O Hf O O Hf O Hf Hf O O Hf O O Hf O O Hf Hf O Hf O O O Hf O Hf O O Hf Sc O Sc O O O O O O Sc B B O O O B B Sc O B O O B O Sc O Sc O O O", "tags": "010010000000111110100001100110100011110101010110101010110010011000011110111212122212222222211122112221121221121212111212122211122111212111121221111111111111111111111111111111", "positions_angstrom": [[1.001, 0.464, 6.41], [0.715, 9.322, 10.244], [0.733, 9.462, 5.783], [10.414, 1.648, 6.069], [2.115, 9.883, 12.423], [9.079, 9.995, 8.747], [3.467, 5.588, 7.622], [7.79, 6.24, 5.422], [2.524, 7.428, 5.797], [0.857, 7.606, 7.735], [3.625, 1.691, 6.874], [9.263, 5.832, 6.005], [5.494, 5.131, 14.204], [3.089, 10.292, 13.63], [5.536, 2.976, 12.378], [7.56, 4.407, 12.84], [5.51, 7.761, 15.287], [1.061, 4.887, 7.972], [6.413, 2.928, 14.865], [0.24, 6.236, 8.365], [2.949, 3.075, 7.36], [9.174, 3.035, 8.102], [0.988, 7.881, 6.133], [8.596, 4.592, 11.631], [2.812, 4.5, 11.381], [4.939, 6.402, 5.474], [7.831, 2.153, 6.044], [9.159, 1.881, 11.128], [0.177, 6.444, 9.927], [4.55, 7.909, 7.554], [4.635, 1.558, 10.459], [6.599, 3.22, 8.102], [0.977, 0.293, 8.016], [2.572, 4.368, 8.235], [6.222, 3.842, 13.525], [0.045, 10.448, 9.29], [0.385, 6.227, 11.498], [7.321, 9.064, 10.603], [10.41, 6.859, 5.412], [5.645, 7.95, 12.348], [3.802, 6.824, 6.589], [7.895, 2.148, 10.163], [9.294, 2.764, 6.478], [8.009, 4.673, 10.087], [5.089, 1.95, 6.206], [5.819, 8.417, 10.851], [2.894, 4.245, 9.785], [7.906, 3.385, 9.079], [8.654, 1.019, 12.407], [3.947, 0.714, 8.107], [4.073, 0.911, 13.048], [9.305, 6.053, 7.629], [10.372, 1.211, 10.304], [6.349, 5.993, 7.584], [3.847, 5.586, 11.928], [4.286, 2.065, 11.943], [7.565, 9.588, 9.078], [6.233, 4.165, 5.647], [4.524, 6.05, 16.742], [6.339, 5.727, 5.977], [6.504, 0.295, 8.852], [4.943, 0.393, 9.37], [0.831, 9.122, 11.844], [2.498, 0.951, 5.962], [7.126, 8.416, 8.059], [6.422, 2.822, 6.515], [9.533, 4.225, 5.752], [9.404, 5.921, 12.063], [5.688, 7.129, 9.861], [2.984, 3.013, 12.01], [4.738, 9.508, 10.229], [5.906, 7.376, 8.289], [2.316, 2.864, 20.09], [9.322, 2.825, 20.165], [9.457, 9.377, 18.49], [9.294, 7.125, 23.807], [5.808, 8.121, 20.162], [2.291, 8.379, 22.222], [0.536, 6.977, 20.232], [2.294, 0.405, 22.417], [4.043, 9.792, 22.706], [5.793, 8.38, 22.224], [7.418, 5.547, 18.869], [0.546, 5.975, 24.23], [4.043, 3.168, 24.177], [9.294, 5.653, 22.421], [0.543, 8.415, 24.179], [5.792, 3.129, 22.221], [7.539, 3.167, 24.176], [7.543, 8.418, 24.182], [4.045, 0.728, 24.231], [1.045, 8.823, 15.663], [2.384, 1.482, 18.584], [1.015, 7.549, 12.157], [4.044, 4.54, 22.706], [0.543, 9.79, 22.709], [0.599, 0.319, 16.706], [8.902, 10.537, 14.509], [0.544, 3.167, 24.175], [7.542, 0.728, 24.235], [2.294, 3.13, 22.221], [4.102, 4.274, 20.545], [0.534, 1.723, 20.289], [4.044, 5.978, 24.233], [5.797, 6.682, 18.762], [9.292, 8.38, 22.224], [5.795, 0.404, 22.417], [0.659, 0.271, 18.805], [2.332, 4.281, 18.672], [5.792, 5.654, 22.418], [0.438, 4.261, 20.502], [7.543, 9.79, 22.711], [2.298, 9.507, 18.642], [2.295, 7.125, 23.804], [5.775, 2.849, 20.05], [4.075, 1.725, 20.412], [7.4, 0.216, 18.796], [9.292, 0.403, 22.422], [5.73, 9.468, 18.69], [5.794, 1.875, 23.804], [5.626, 4.149, 18.442], [9.293, 1.876, 23.806], [5.793, 7.125, 23.807], [7.542, 5.979, 24.231], [3.967, 7.011, 20.362], [4.037, 0.269, 18.979], [7.605, 9.515, 20.508], [0.544, 0.728, 24.231], [2.294, 1.877, 23.804], [2.28, 6.781, 18.454], [0.536, 9.523, 20.552], [2.257, 8.15, 20.116], [7.542, 4.541, 22.706], [4.012, 9.534, 20.595], [0.544, 4.541, 22.705], [7.716, 10.472, 16.862], [7.558, 4.251, 20.456], [7.602, 7.014, 20.364], [9.309, 8.096, 20.072], [2.296, 5.655, 22.414], [0.631, 5.503, 18.773], [4.039, 8.419, 24.176], [9.292, 3.129, 22.222], [4.015, 5.596, 18.902], [9.158, 5.973, 16.288], [0.622, 5.783, 16.733], [5.698, 4.36, 16.25], [7.365, 5.274, 16.823], [9.411, 3.836, 18.28], [9.22, 6.484, 18.471], [5.877, 10.184, 14.893], [3.572, 3.78, 15.714], [5.72, 1.448, 18.492], [7.32, 1.076, 15.295], [3.136, 4.833, 15.2], [9.212, 10.535, 13.188], [2.253, 0.296, 14.94], [7.55, 1.745, 20.24], [8.907, 7.686, 15.711], [4.652, 7.38, 16.326], [9.113, 2.642, 17.516], [4.52, 6.722, 13.333], [10.035, 9.604, 12.657], [5.191, 9.074, 14.783], [3.951, 8.967, 14.076], [8.601, 2.567, 16.326], [1.368, 10.163, 15.774], [9.302, 1.538, 18.411], [2.028, 7.245, 16.362], [9.624, 3.331, 11.668], [9.378, 9.428, 16.264], [3.73, 8.258, 16.733], [2.748, 5.974, 14.732], [1.328, 4.979, 11.799]]}, "run_times": ["melt and quench of 2 cells with the learned potential PET-MAD, 64 runs (174 atoms): 3,039 to 5,379 s each on 4 vCPUs (AMD EPYC).", "r²SCAN relaxation, 127 runs (174 atoms): 98 to 826 s each on 16 vCPUs (AMD EPYC, Intel Xeon).", "HSE06 single point, 4 runs (174 atoms): 584 to 919 s each on 16 vCPUs (AMD EPYC, Intel Xeon)."]}